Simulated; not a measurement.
{"formula": "Tb2Ni2In", "space_group": "P4/mbm", "property": "electric field gradients and quadrupole couplings", "method": {"name": "r²SCAN", "program": "our DFT code", "known_error": "In our tests on 74 crystals, 83 quadrupole couplings of various elements lay typically 10% from the measured ones, and within 25% four times in five, though small ones can be far off."}, "notes": ["The gradients are for atoms at rest. Vzz is the tensor's principal value of largest size. A coupling is the size of eQVzz/h, for the isotope's tabulated quadrupole moment Q (Stone, IAEA, INDC(NDS)-0833, 2021).", "Spin–orbit coupling is left out, which can move the gradients at and beside In. In our tests it moved some heavy elements' by next to nothing, and Bi's in Bi₂Se₃ by over half.", "The gradient at Ni is less sure than the known error says. In our repeats of gradients over 0.3 × 10²¹ V/m² that passed our other checks, our DFT code's and VASP's sizes differed by over a quarter at 17 of 48 sites of Ni and 12 of 44 of Ir, against 4% of all others.", "In our tests on five metals of lanthanides with 4f in the core, each relaxed in both codes, our DFT code's and VASP's gradients at atoms other than the lanthanide and Pt differed by up to a quarter, and small ones and their asymmetries by more.", "Any hyperfine field from the 4f moments of Tb is left out.", "The remaining notes are on the crystal's structure and ground state.", "A real form can lie above another if it is made at high pressure or temperature. DFT can also misrank two forms, as r²SCAN puts rutile above anatase, and hcp Co above bcc.", "Tb is calculated as trivalent, with its 4f electrons held in the core, so their moment and levels are left out. Its PAW file is pslibrary's, regenerated with an added f projector that was set by agreement with VASP."], "caution": "Some of these results are doubtful; see the notes after them.", "structure": {"cell": {"a": 7.372, "c": 3.643}, "sites": [["Tb", "4g", 0.1764, 0.6764, 0], ["Ni", "4h", 0.3822, 0.8822, 0.5], ["In", "2b", 0, 0, 0.5]], "relaxed_in": "r²SCAN", "starting_structure": "a calculated one from the Materials Project"}, "values": {"sites": {"Tb": {"Vzz_1e21_V_per_m2": null}, "Ni": {"Vzz_1e21_V_per_m2": 6.54, "asymmetry": 0.1, "isotope": "61Ni", "quadrupole_coupling_size_MHz": 25.6, "highest_NQR_line_MHz": 12.8}, "In": {"Vzz_1e21_V_per_m2": 8.73, "asymmetry": 0.0, "Vzz_axis": "along c", "isotope": "115In", "quadrupole_coupling_size_MHz": 163, "highest_NQR_line_MHz": 27.1}}}, "ground_state": {"method": "r²SCAN", "program": "our DFT code", "energy_above_hull_meV_per_atom": 28, "magnetic_order_without_4f_moments": "none"}, "notes_on_the_results": {"notes": ["In 10²¹ V/m², Vzz comes out as +6.24 (asymmetry 0.03) at Tb. That isn't given as a value, since the 4f electrons are frozen as a round shell, which leaves out their own gradient.", "By Löwdin's projections, In's p orbital along the axis of Vzz holds 0.73 electrons, and the two across it 0.88 each on average. These counts move charge from anions to cations, so they compare only between sites with like neighbours, and to about 0.03 electron. In our tests an imbalance of under 0.2 electron followed the gradient poorly.", "At Ni, a coarser mesh of k-points may change the gradient by up to a quarter, or by 0.04 × 10²¹ V/m² where it is small.", "The remaining notes are on the crystal's structure and ground state.", "The crystal lies 28 meV per atom above another structure of this formula, one from the Materials Project in space group Cmmm."]}, "run_times": {"this_property": ["Our DFT code, r²SCAN single point with electric field gradients (10 atoms, 1,920 k-points): 19 s on 16 vCPUs (AMD EPYC).", "Our DFT code, r²SCAN single point with electric field gradients (10 atoms, 864 k-points): 44 s on 4 vCPUs (AMD EPYC).", "Our DFT code, r²SCAN single point (10 atoms, 448 k-points): 41 s on 4 vCPUs (AMD EPYC).", "Together these used 11 vCPU-minutes."]}}